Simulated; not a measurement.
{"material": "amorphous SiO₂/largely crystalline HfO₂ with an oxide layer of 75% Rb and 25% Y", "family": "dipole layers between amorphous silica and largely crystalline hafnia", "design": {"dopant": "Rb", "codopant": "Y", "share": 25}, "added_cations_1e14_per_cm2": {"Rb": 5.44, "Y": 1.81}, "method": "Learned potentials made this structure. NEP89 quenched the two films, and PET-MAD relaxed them, and then, with every mass set to 25 u, melted the middle of the stack at 5000 K, held it at 3200 K for 4.5 ps, cooled it to 1400 K in 9 ps and then to 100 K, and relaxed it. r²SCAN at 500 eV (PAW, Γ point, dipole correction) then relaxed it for up to 12 steps, towards 0.12 eV/Å. Atoms tagged 0 stayed where the potentials put them, and those tagged 2 moved as one body. The undoped stacks' and crystalline oxides' values were calculated beforehand in the DFT code, with the same PAW files. A threshold shift is the vacuum step of a blank, which is the same stack with a layer of HfO₂, less this stack's.", "check_against_measurements": "This method missed its check: for six elements, differences between mean shifts were 0.32 V off, where 0.25 was allowed and predicting no change gives 0.44. That supports a large change's direction, and not its size. The other quantities are unchecked. No measured shift was compared for Rb. Measured with Y alone, in other stacks: −0.14 V for 0.1 nm of its oxide, and −0.22 V for 0.7 nm (Zheng et al., IEEE Transactions on Electron Devices, 2022).", "limits": "There is no silicon channel, gate metal or fixed charge, and the layer was put at the interface by hand. The potentials have no explicit long-range electrostatics. PET-MAD's energies favour large dipoles more than r²SCAN's do, so it probably exaggerates differences between layers. The slab's free faces can set its gap. The melt's height is fixed by an assumed volume for each oxide, which the added thickness mostly repeats.", "note": "This is one small glass. Its step scatters from glass to glass by 0.6 to 1.2 V, depending on the layer, so only the mean of many is a prediction. A state's shares are as the DFT code divides it among the atoms, and another division would give other shares.", "zero_of_the_shifts": "The blank only adds HfO₂ to HfO₂, which should shift nothing, yet its vacuum step lies 0.26 ± 0.05 V from that of the stack with no layer, for an unknown cause. So the zero of these shifts is unsure by about that much, and those from the blank were mostly more negative than the measured ones.", "threshold_shift_of_all_cells_V": {"mean": -1.668, "standard_error": 0.107, "cells": 122, "mean_from_the_stack_with_no_layer": -1.406}, "r2SCAN": {"vacuum_step_hafnia_less_silica_eV": 0.385, "slab_gap_eV": 3.08, "highest_filled_state_shares": {"O": 0.92, "Si": 0.0, "Hf": 0.02, "Rb": 0.02, "Y": 0.04}, "lowest_empty_state_shares": {"O": 0.56, "Si": 0.14, "Hf": 0.01, "Rb": 0.29, "Y": 0.0}, "threshold_shift_V": -1.556, "largest_force_left_eV_per_angstrom": 0.11, "dopants": {"Rb": {"effective_coordination_number": 4.58, "oxygen_bond_angstrom": 2.823, "share_of_its_oxygens_on_Si": 0.42, "share_of_its_oxygens_on_Hf": 0.54}, "Y": {"effective_coordination_number": 5.08, "oxygen_bond_angstrom": 2.279, "share_of_its_oxygens_on_Si": 0.0, "share_of_its_oxygens_on_Hf": 0.9}}, "Si_O_Si_bridges": 48, "oxygens_on_one_Si": 1, "O_O_bonds": 0}, "structure_from_the_learned_potentials": {"cell_angstrom": [10.5, 10.5, 29.0], "elements": "O O O O O Si Si O O O O O O O Si O O Si O O O Si Si Si Si O O Si O O O Si O Si O O O O O O O Si O O O Si O Si O O Si Si O O Si O Si O O Si Si O O O Si O Si O O Si O Si Hf Hf Hf Hf Hf O O O O Hf O O Hf O Hf Hf Hf O O O O Hf O Hf O O O O O O O O O O O O O O O Hf Hf O Hf O Hf O O O Hf O Hf O O O O Hf O Hf O Hf Hf Hf O O O O O O O O O Hf O O Rb Y O Y O Rb O Rb Rb Rb Rb O", "tags": "11101111001111100001111010001011000001101101100001000001001011000110000121212121212221212211122211122221221121121221221211112211111121221221221111111111111111", "positions_angstrom": [[2.331, 8.714, 12.571], [2.572, 7.508, 10.246], [2.091, 4.65, 9.876], [6.349, 4.383, 5.567], [7.06, 8.938, 9.176], [2.963, 7.3, 11.864], [1.629, 4.6, 11.44], [4.463, 7.298, 12.285], [3.03, 7.819, 5.919], [0.044, 4.913, 8.297], [10.286, 0.363, 9.663], [8.482, 5.16, 10.633], [8.422, 10.058, 11.321], [5.988, 5.105, 11.315], [2.064, 10.121, 11.83], [4.617, 9.996, 6.087], [5.6, 1.878, 5.573], [1.66, 4.864, 8.353], [2.139, 3.711, 7.321], [2.073, 5.949, 12.223], [7.526, 7.487, 11.285], [6.273, 3.501, 11.374], [2.452, 8.751, 9.229], [7.954, 4.515, 5.831], [7.134, 6.012, 10.562], [3.749, 8.804, 8.268], [10.024, 2.492, 7.253], [2.183, 3.877, 5.7], [6.336, 2.868, 9.869], [4.959, 3.397, 7.646], [0.514, 10.442, 12.116], [9.145, 3.593, 11.146], [3.728, 3.622, 5.27], [8.817, 10.15, 5.967], [9.662, 0.844, 5.235], [1.021, 2.878, 5.105], [1.15, 9.013, 8.266], [7.706, 3.331, 12.103], [6.51, 6.426, 9.116], [2.187, 6.271, 7.758], [0.06, 4.307, 11.677], [3.621, 2.237, 11.498], [5.723, 0.973, 8.046], [9.553, 8.363, 9.687], [2.463, 10.03, 10.251], [6.803, 7.678, 8.118], [1.872, 5.429, 5.292], [10.202, 9.527, 8.75], [5.679, 7.827, 6.949], [5.084, 2.661, 12.158], [5.149, 3.364, 6.018], [10.038, 2.383, 5.625], [9.385, 9.998, 7.468], [8.171, 4.303, 7.446], [5.798, 0.552, 6.464], [3.939, 2.04, 9.888], [9.48, 3.697, 8.194], [8.848, 3.365, 5.085], [9.601, 2.0, 11.741], [4.233, 8.568, 6.754], [8.151, 8.711, 10.409], [9.186, 3.03, 9.606], [7.244, 10.468, 6.084], [8.555, 5.945, 5.314], [9.135, 7.288, 6.034], [2.532, 3.325, 11.942], [5.208, 2.321, 8.838], [8.223, 7.359, 7.393], [0.26, 7.228, 6.211], [1.817, 6.752, 6.247], [8.934, 8.699, 5.232], [9.812, 0.539, 11.19], [0.958, 1.354, 23.479], [5.111, 4.774, 19.835], [3.552, 3.104, 22.394], [10.396, 8.33, 19.769], [8.8, 6.604, 22.371], [3.67, 3.119, 20.24], [2.436, 4.852, 22.099], [6.953, 6.036, 16.527], [7.681, 4.855, 22.086], [2.761, 3.126, 18.229], [4.923, 3.108, 23.868], [7.365, 10.098, 23.904], [6.217, 1.352, 23.49], [6.497, 0.986, 17.995], [3.553, 6.606, 22.391], [7.77, 6.745, 18.052], [8.798, 10.104, 22.37], [2.109, 3.101, 23.915], [9.455, 3.115, 20.175], [3.855, 6.611, 20.268], [9.359, 0.921, 18.011], [6.218, 4.854, 23.488], [10.167, 3.103, 23.846], [0.962, 4.851, 23.481], [3.847, 1.327, 18.209], [6.32, 6.385, 19.486], [9.311, 5.294, 17.996], [4.962, 1.36, 21.909], [4.963, 8.354, 21.907], [7.366, 6.604, 23.902], [2.108, 6.604, 23.908], [1.939, 10.376, 16.67], [7.682, 8.353, 22.083], [10.209, 1.357, 21.889], [9.184, 8.412, 18.025], [2.061, 2.926, 16.379], [10.21, 8.358, 21.891], [6.221, 3.156, 19.667], [6.376, 10.064, 20.096], [6.219, 8.351, 23.486], [5.216, 8.313, 19.723], [7.366, 3.105, 23.904], [0.961, 8.355, 23.479], [3.942, 4.871, 18.172], [3.551, 10.107, 22.39], [4.922, 10.107, 23.862], [9.006, 10.072, 20.23], [2.107, 10.104, 23.912], [0.361, 1.357, 16.572], [1.04, 6.619, 20.006], [5.288, 1.333, 19.665], [3.864, 10.091, 20.226], [10.168, 6.605, 23.845], [4.922, 6.605, 23.867], [1.274, 1.718, 18.61], [2.535, 10.084, 18.582], [1.305, 8.355, 18.282], [2.505, 6.588, 18.545], [1.327, 4.57, 18.583], [10.216, 5.014, 19.759], [8.799, 3.105, 22.371], [10.264, 1.243, 19.802], [2.434, 1.356, 22.096], [10.21, 4.852, 21.893], [8.998, 6.683, 20.222], [2.437, 8.358, 22.098], [4.96, 4.858, 21.908], [1.043, 10.092, 20.006], [10.166, 10.11, 23.844], [7.681, 1.353, 22.093], [9.916, 2.929, 15.808], [7.723, 10.079, 18.552], [10.041, 6.65, 15.435], [10.081, 10.377, 15.516], [7.559, 3.285, 17.247], [0.366, 8.427, 16.243], [2.009, 6.464, 16.632], [0.406, 4.9, 16.336], [3.791, 8.339, 18.287], [7.934, 6.026, 13.974], [6.569, 8.494, 18.089], [4.594, 7.066, 15.632], [3.915, 1.199, 15.305], [5.276, 9.653, 11.207], [8.324, 1.329, 14.151], [3.122, 0.845, 12.262]]}, "structure_after_r2SCAN": {"cell_angstrom": [10.5, 10.5, 29.0], "elements": "O O O O O Si Si O O O O O O O Si O O Si O O O Si Si Si Si O O Si O O O Si O Si O O O O O O O Si O O O Si O Si O O Si Si O O Si O Si O O Si Si O O O Si O Si O O Si O Si Hf Hf Hf Hf Hf O O O O Hf O O Hf O Hf Hf Hf O O O O Hf O Hf O O O O O O O O O O O O O O O Hf Hf O Hf O Hf O O O Hf O Hf O O O O Hf O Hf O Hf Hf Hf O O O O O O O O O Hf O O Rb Y O Y O Rb O Rb Rb Rb Rb O", "tags": "11101111001111100001111010001011000001101101100001000001001011000110000121212121212221212211122211122221221121121221221211112211111121221221221111111111111111", "positions_angstrom": [[2.385, 8.694, 12.529], [2.516, 7.494, 10.21], [2.105, 4.635, 9.863], [6.349, 4.383, 5.567], [7.056, 8.934, 9.176], [2.974, 7.279, 11.801], [1.63, 4.583, 11.425], [4.493, 7.272, 12.142], [3.03, 7.819, 5.919], [0.044, 4.913, 8.297], [10.274, 0.35, 9.675], [8.478, 5.148, 10.605], [8.438, 10.022, 11.331], [5.978, 5.092, 11.275], [2.098, 10.11, 11.818], [4.617, 9.996, 6.087], [5.6, 1.878, 5.573], [1.66, 4.864, 8.353], [2.139, 3.711, 7.321], [2.095, 5.933, 12.191], [7.527, 7.468, 11.264], [6.271, 3.496, 11.348], [2.45, 8.756, 9.223], [7.954, 4.515, 5.831], [7.13, 6.0, 10.543], [3.749, 8.804, 8.268], [10.024, 2.492, 7.253], [2.183, 3.877, 5.7], [6.339, 2.849, 9.853], [4.959, 3.397, 7.646], [0.55, 10.425, 12.099], [9.143, 3.58, 11.145], [3.728, 3.622, 5.27], [8.817, 10.15, 5.967], [9.662, 0.844, 5.235], [1.021, 2.878, 5.105], [1.15, 9.013, 8.266], [7.7, 3.333, 12.074], [6.51, 6.415, 9.094], [2.187, 6.271, 7.758], [0.063, 4.296, 11.652], [3.624, 2.231, 11.491], [5.723, 0.973, 8.046], [9.552, 8.348, 9.665], [2.49, 10.027, 10.239], [6.803, 7.678, 8.118], [1.872, 5.429, 5.292], [10.202, 9.527, 8.75], [5.679, 7.827, 6.949], [5.082, 2.672, 12.139], [5.149, 3.364, 6.018], [10.038, 2.383, 5.625], [9.385, 9.998, 7.468], [8.171, 4.303, 7.446], [5.798, 0.552, 6.464], [3.932, 2.045, 9.874], [9.48, 3.697, 8.194], [8.848, 3.365, 5.085], [9.588, 1.983, 11.744], [4.233, 8.568, 6.754], [8.158, 8.692, 10.402], [9.192, 3.022, 9.6], [7.244, 10.468, 6.084], [8.555, 5.945, 5.314], [9.135, 7.288, 6.034], [2.512, 3.295, 11.923], [5.2, 2.315, 8.837], [8.223, 7.359, 7.393], [0.26, 7.228, 6.211], [1.817, 6.752, 6.247], [8.934, 8.699, 5.232], [9.818, 0.519, 11.216], [0.688, 1.515, 23.377], [4.832, 4.925, 19.737], [3.282, 3.265, 22.292], [10.105, 8.499, 19.679], [8.53, 6.765, 22.269], [3.395, 3.293, 20.132], [2.166, 5.014, 21.997], [6.717, 6.158, 16.458], [7.411, 5.016, 21.984], [2.481, 3.288, 18.146], [4.653, 3.269, 23.766], [7.095, 10.26, 23.802], [5.947, 1.514, 23.388], [6.185, 1.116, 17.845], [3.283, 6.767, 22.29], [7.503, 6.907, 17.99], [8.528, 10.265, 22.268], [1.839, 3.263, 23.814], [9.168, 3.28, 20.062], [3.575, 6.769, 20.16], [9.079, 1.074, 17.891], [5.948, 5.015, 23.386], [9.897, 3.265, 23.744], [0.692, 5.013, 23.379], [3.548, 1.477, 18.15], [6.04, 6.534, 19.397], [9.06, 5.468, 17.891], [4.692, 1.521, 21.807], [4.693, 8.515, 21.806], [7.096, 6.765, 23.8], [1.838, 6.766, 23.806], [1.681, 10.523, 16.595], [7.412, 8.514, 21.982], [9.939, 1.518, 21.788], [8.904, 8.573, 17.91], [1.823, 3.056, 16.287], [9.94, 8.519, 21.789], [5.936, 3.306, 19.546], [6.101, 10.233, 19.988], [5.949, 8.513, 23.384], [4.939, 8.468, 19.625], [7.096, 3.266, 23.802], [0.691, 8.516, 23.377], [3.665, 5.038, 18.066], [3.281, 10.268, 22.289], [4.652, 10.268, 23.761], [8.719, 10.234, 20.118], [1.837, 10.266, 23.81], [0.115, 1.519, 16.469], [0.749, 6.781, 19.93], [5.009, 1.488, 19.572], [3.592, 10.236, 20.126], [9.898, 6.766, 23.744], [4.652, 6.767, 23.766], [0.973, 1.909, 18.519], [2.253, 10.227, 18.518], [1.028, 8.508, 18.215], [2.213, 6.74, 18.484], [1.052, 4.728, 18.506], [9.935, 5.176, 19.667], [8.529, 3.266, 22.269], [9.964, 1.41, 19.698], [2.164, 1.518, 21.994], [9.94, 5.014, 21.791], [8.71, 6.848, 20.102], [2.167, 8.519, 21.996], [4.69, 5.02, 21.806], [0.75, 10.266, 19.91], [9.896, 10.271, 23.743], [7.411, 1.515, 21.991], [9.66, 3.082, 15.699], [7.434, 10.238, 18.44], [9.817, 6.811, 15.29], [9.849, 10.537, 15.396], [7.314, 3.435, 17.178], [0.093, 8.577, 16.173], [1.722, 6.625, 16.564], [0.128, 5.065, 16.248], [3.52, 8.49, 18.187], [7.714, 6.073, 13.962], [6.292, 8.642, 17.994], [4.291, 6.936, 15.616], [3.818, 1.259, 15.457], [5.351, 9.661, 11.362], [8.042, 1.444, 14.148], [3.162, 0.826, 12.238]]}, "run_times": ["melt and quench of 2 cells with the learned potential PET-MAD, 64 runs (158 atoms): 3,027 to 5,849 s each on 4 vCPUs (AMD EPYC).", "r²SCAN relaxation, 123 runs (158 atoms): 144 to 1,060 s each on 16 vCPUs (AMD EPYC, Intel Xeon).", "HSE06 single point, 4 runs (158 atoms): 428 to 952 s each on 16 vCPUs (AMD EPYC, Intel Xeon)."]}